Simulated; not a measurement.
{"formula": "K2PdBr4", "space_group": "P4/mmm", "property": "effective masses", "method": {"name": "r²SCAN+rVV10 without spin–orbit coupling or phonons, as the bare bands' conductivity masses, averaged over each edge's carriers at 300 K", "program": "The DFT code and BoltzTraP2 26.3.1"}, "notes": ["A carrier's mass is the harmonic mean over directions.", "The distance to the next band is the least at one k-point, among the states within 0.1 eV of the edge.", "The remaining notes are on the crystal's structure and ground state.", "In our tests on compounds of Rh, Ir, Pd, Pt or Au with oxygen or a halogen, the gap in r²SCAN+rVV10 was typically 30 to 50% narrower than HSE06's, which may itself be too wide."], "caution": "Some of these results are doubtful; see the notes after them.", "structure": {"cell": {"a": 7.362, "c": 4.205}, "sites": [["K", "2e", 0, 0.5, 0.5], ["Pd", "1a", 0, 0, 0], ["Br", "4j", 0.2358, 0.2358, 0]], "relaxed_in": "r²SCAN+rVV10", "starting_structure": "a measured one from the Crystallography Open Database"}, "values": {"electron_mass_mₑ": 0.79, "electron_masses_by_direction_mₑ": {"in the ab plane": 0.55, "along c": 6.0}, "electron_density_of_states_mass_mₑ": 1.2, "effective_density_of_conduction_states_at_300_K_per_cm3": 3.1e+19, "conduction_bottom_at": "M", "distance_to_the_next_conduction_band_eV": 4.42, "hole_mass_mₑ": 3.8, "hole_masses_by_direction_mₑ": {"in the ab plane": 9.9, "along c": 1.7}, "hole_density_of_states_mass_mₑ": 7.3, "effective_density_of_valence_states_at_300_K_per_cm3": 5e+20, "valence_top_at": "X", "distance_to_the_next_valence_band_eV": 0.0}, "ground_state": {"method": "r²SCAN+rVV10", "program": "dft", "energy_above_hull_meV_per_atom": 0, "magnetic_order": "none"}, "notes_on_the_results": {"notes": ["With spin–orbit coupling the valence top is at M, so the holes' masses may differ from these.", "The gap of these bands, 1.34 eV, is well under HSE06's with spin–orbit coupling, 2.41, so their edges may be other states than the real ones, or have other shapes."], "on_the_method": {"known_error": "We have no test on bands as narrow as its holes', whose masses depend strongly on the functional, and whose real carriers often hop as small polarons."}}, "run_times": {"this_property": ["r²SCAN+rVV10 single point with band energies (7 atoms, 54 k-points, bands at 36 k-points): 10 s on 4 vCPUs (AMD EPYC).", "r²SCAN+rVV10 single point with band energies, 4 runs (7 atoms, 54 k-points): from 8 s (bands at 181 k-points) to 9 s (bands at 320 k-points) on 16 vCPUs (AMD EPYC), summing to 34 s.", "BoltzTraP2, band interpolation and Boltzmann transport (7 atoms, 5 bands, 423 irreducible k-points): 5 s on 4 vCPUs (AMD EPYC).", "Together these used 10 vCPU-minutes."]}}